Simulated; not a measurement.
{"formula": "CuScSnSe3", "space_group": "Pnma", "property": "electric field gradients and quadrupole couplings", "method": {"name": "r²SCAN", "program": "dft", "known_error": "In our tests on 74 crystals, 83 quadrupole couplings of various elements lay typically 10% from the measured ones, and within 25% four times in five, though small ones can be far off."}, "notes": ["The gradients are for atoms at rest. Vzz is the tensor's principal value of largest size. A coupling is the size of eQVzz/h, for the isotope's tabulated quadrupole moment Q (Stone, IAEA, INDC(NDS)-0833, 2021). A site's number counts its element's sites in the structure's order.", "Spin–orbit coupling is left out, which can move the gradients at and beside Sn. In our tests it moved some heavy elements' by next to nothing, and Bi's in Bi₂Se₃ by over half.", "The remaining notes are on the crystal's structure and ground state.", "r²SCAN puts Cu's and Ag's filled d levels too high, so such a compound's gap is typically 0.6 to 1.1 eV too narrow, and can close."], "caution": "Some of these results are doubtful; see the notes after them.", "structure": {"cell": {"a": 9.972, "b": 3.947, "c": 14.482}, "sites": [["Cu", "4c", 0.1456, 0.25, 0.1276], ["Sc", "4c", 0.3393, 0.25, 0.4598], ["Sn", "4c", 0.4508, 0.25, 0.8405], ["Se", "4c", 0.225, 0.25, 0.2874], ["Se", "4c", 0.3272, 0.25, 0.0171], ["Se", "4c", 0.4941, 0.25, 0.6128]], "relaxed_in": "r²SCAN", "starting_structure": "a calculated one from the Open Quantum Materials Database"}, "values": {"sites": {"Cu": {"Vzz_1e21_V_per_m2": -0.96, "asymmetry": 0.47, "Vzz_axis": "towards a neighbouring Se", "isotope": "63Cu", "quadrupole_coupling_size_MHz": 5.11, "highest_NQR_line_MHz": 2.65}, "Sc": {"Vzz_1e21_V_per_m2": 0.59, "asymmetry": 0.9, "isotope": "45Sc", "quadrupole_coupling_size_MHz": 3.14, "highest_NQR_line_MHz": 0.614}, "Sn": {"Vzz_1e21_V_per_m2": 12.3, "asymmetry": 0.9}, "Se1": {"Vzz_1e21_V_per_m2": -6.81, "asymmetry": 0.18}, "Se2": {"Vzz_1e21_V_per_m2": 16.6, "asymmetry": 0.09}, "Se3": {"Vzz_1e21_V_per_m2": 7.51, "asymmetry": 0.81}}}, "ground_state": {"method": "r²SCAN", "program": "dft", "energy_above_hull_meV_per_atom": 24, "magnetic_order": "none"}, "notes_on_the_results": {"notes": ["By Löwdin's projections, Cu's d orbitals hold 9.80 electrons, and dxy + dx²−y² − (dxz + dyz)/2 − dz² is −0.01, with z along the axis of Vzz. These counts move charge from anions to cations, so they compare only between sites with like neighbours, and to about 0.03 electron. A positive imbalance makes Vzz more positive, but uneven p orbitals, which aren't counted, often outweigh it.", "Where the asymmetry is near 1, Vzz's sign and axis say little."]}, "run_times": {"this_property": ["r²SCAN single point with electric field gradients (24 atoms, 72 k-points): 22 s on 16 vCPUs (AMD EPYC).", "r²SCAN single point (24 atoms, 72 k-points): 32 s on 16 vCPUs (AMD EPYC).", "Together these used 14 vCPU-minutes."]}}